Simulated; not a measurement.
{"formula": "CuO", "space_group": "P4_2/mmc", "property": "magnetic ordering temperature, exchange couplings and magnons", "method": {"name": "r²SCAN linear response, with a classical Monte Carlo", "program": "The DFT code and UppASD 6.0.2"}, "notes": ["These values belong to the calculated collinear order, which may well not be the real one, and another order would have others.", "The spins are turned slightly, with all the electrons free to relax, and the energy is mapped on E = −Σ J e·e over pairs of unit vectors, so a positive J favours parallel spins.", "The model leaves out anisotropy, which can hold a collinear order against a small gain.", "The Curie–Weiss temperature is much rougher than an ordering temperature, and can have the wrong sign where couplings compete.", "A coupling's neighbours are the number of such pairs that an atom of its first site has, on average.", "With the same couplings, quantum spins S would have mean-field and Curie–Weiss temperatures (S + 1)/S times as large as these classical ones.", "The remaining notes are on the crystal's structure and ground state.", "A real form can lie above another if it is made at high pressure or temperature. DFT can also misrank two forms, as r²SCAN puts rutile above anatase, and hcp Co above bcc.", "r²SCAN binds monovalent Cu in oxides too weakly against divalent Cu and the metal, by about 0.1 eV for each Cu atom in our test against measurement. So it makes Cu₂O unstable against CuO and Cu, though the real one is stable.", "r²SCAN can choose the wrong magnetic order, or give one to a crystal that really has none."], "caution": "Some of these results are doubtful; see the notes after them.", "values": {"neel_temperature_K": null, "mean_field_temperature_K": null, "curie_weiss_temperature_K": -233, "model_keeps_the_order": false, "magnon_bandwidth_meV": null, "mean_spins_with_what_they_induce_μB": {"Cu": 0.85}, "chief_couplings": [{"pair": "Cu–Cu", "distance_Å": 2.89, "neighbours": 2, "spins": "opposed", "J_meV": -4.91}, {"pair": "Cu–Cu", "distance_Å": 2.89, "neighbours": 2, "spins": "opposed", "J_meV": -1.61}, {"pair": "Cu–Cu", "distance_Å": 3.29, "neighbours": 4, "spins": "opposed", "J_meV": -5.7}, {"pair": "Cu–Cu", "distance_Å": 3.29, "neighbours": 4, "spins": "parallel", "J_meV": -3.94}, {"pair": "Cu–Cu", "distance_Å": 4.09, "neighbours": 4, "spins": "parallel", "J_meV": -0.44}, {"pair": "Cu–Cu", "distance_Å": 5.14, "neighbours": 2, "spins": "opposed", "J_meV": -3.97}, {"pair": "Cu–Cu", "distance_Å": 5.25, "neighbours": 8, "spins": "opposed", "J_meV": 1.25}, {"pair": "Cu–Cu", "distance_Å": 5.25, "neighbours": 8, "spins": "parallel", "J_meV": 0.3}, {"pair": "Cu–Cu", "distance_Å": 5.79, "neighbours": 2, "spins": "parallel", "J_meV": -6.0}, {"pair": "Cu–Cu", "distance_Å": 5.79, "neighbours": 2, "spins": "parallel", "J_meV": -0.84}, {"pair": "Cu–Cu", "distance_Å": 5.9, "neighbours": 4, "spins": "parallel", "J_meV": -0.74}, {"pair": "Cu–Cu", "distance_Å": 5.9, "neighbours": 4, "spins": "parallel", "J_meV": 0.11}]}, "structure": {"cell": {"a": 2.894, "c": 5.141}, "sites": [["Cu", "2c", 0, 0.5, 0], ["O", "2e", 0, 0, 0.25]], "relaxed_in": "r²SCAN", "starting_structure": "a measured one from the Crystallography Open Database"}, "ground_state": {"method": "r²SCAN", "program": "dft", "energy_above_hull_meV_per_atom": 9, "magnetic_order": "antiferromagnetic"}, "notes_on_the_results": {"notes": ["In this calculation it is an insulator, with a gap of 0.50 eV. That is judged on a k-mesh, between whose points so narrow a gap may close.", "All of one atom's couplings add up to: Cu +6.07 meV. In such a sum each counts as positive where it favours this order. The model fades them out between 7 and 14 Å, and each sum is of the faded ones, though the chief couplings are given whole. Pairs that the crystal's symmetry relates have different couplings in this order, which no Heisenberg model on a rigid lattice would give. The couplings are therefore averaged, and then add up to: Cu +4.33 meV. In the model, parallel spins lie 32 meV per spin above this order, with the structure held.", "Cooled in UppASD, the model ends in a spiral or canted state, 15 meV per spin below this order. That gain is 87.4% of the cooled state's energy. In that state the Cu–Cu pairs at 3.29 Å that are parallel in this order have a mean cosine of −0.35, and the Cu–Cu pairs at 5.79 Å that are parallel in this order have a mean cosine of −1.00. That is for the averaged couplings. With those that were calculated, a small turn lowers this order's energy markedly, so a canted state or another order may lie lower.", "In a classical Monte Carlo (UppASD) the cooled state orders at 81 K, against 134 K in mean field. Since that state isn't the collinear order that was calculated, neither of its temperatures is given as a value. Couplings from small turns may not hold so far from the calculated order, so they suggest only that turning some spins would lower it.", "The response is on a k-mesh of 360 points, with a smearing of 0.05 eV.", "On Cu, r²SCAN's magnons are probably too high, as Sr₂CuO₂Cl₂'s are by nearly half.", "The remaining notes are on the crystal's structure and ground state.", "Its volume ends 6% larger than in the measured structure from which it began, which is beyond the usual error.", "The crystal's relaxation began in space group C2/c with 4 atoms in the primitive cell, and ended within 0.03 Å of the higher symmetry of space group P4_2/mmc.", "The crystal lies 9 meV per atom above another structure of this formula, one from the Materials Project in space group C2/c. That structure was calculated in its measured magnetic order, which our search of orders doesn't reach.", "Without a U, the gap in r²SCAN of a compound with moments on an open d shell can be several times too narrow."]}, "run_times": {"this_property": ["r²SCAN single point (8 atoms, 160 k-points, spin-polarised, light settings): 20 s on 4 vCPUs (Intel Xeon).", "r²SCAN single point with exchange couplings (8 atoms, 360 k-points, spin-polarised): 5.5 min on 16 vCPUs (Intel Xeon).", "UppASD, classical Heisenberg Monte Carlo temperature scan with the model's ground state (4 spins and 1,120 couplings per cell, supercells of some thousands of spins): 5.6 min on 2 vCPUs (AMD EPYC).", "Together these used 1.7 vCPU-hours."]}}